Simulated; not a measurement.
{"subject": "Si with As on 1.85% of the Si sites (9.2×10²⁰ cm⁻³)", "series": ["Dopants on 1.85% of the Si sites of Si (9.2×10²⁰ cm⁻³)", "As in Si"], "host": {"name": "Si", "space_group": "Fd-3m", "conventional_vectors_ang": {"a": [5.444, 0.0, 0.0], "b": [0.0, 5.444, 0.0], "c": [0.0, 0.0, 5.444]}, "about": "Its lattice was relaxed beforehand in our DFT code, with r²SCAN.", "conduction_edge_at": "0.83 of the way from Γ to X", "valence_edge_at": "Γ"}, "cell": {"about": "One neutral dopant in a periodic cell with the undoped lattice, so the dopants form an ordered array, all of them substitutional, with no pairs, clusters or compensating defects. It doesn't show whether so much can be dissolved, or how much of it would be active in a real sample. In particular, one neutral dopant can't form a negative DX centre by taking another's electron.", "formula": "Si53As", "nearest_dopants_apart_ang": 11.5, "vectors_ang": [[0.0, 8.167, 8.167], [8.167, 0.0, 8.167], [8.167, 8.167, 0.0]]}, "structure": {"method": "r²SCAN in VASP 6.6.1 (our patched build), on a k-mesh of 3×3×3, through Γ, with our own optimiser. PBEsol first relaxed 6 starts with no symmetry in a cell of 64 atoms: the dopant on its site, with its neighbours moved out or in, with a bond broken in either of two ways, and shaken. r²SCAN then relaxed the lowest few there, each with the symmetry that it nearly had, and the best once more with no symmetry and a bond stretched. The lowest, and up to three others that might be lower at this concentration, were then relaxed in this cell. A form with less symmetry is taken only if it's lower by about 0.03 eV. In r²SCAN, a dopant whose valence differs from the replaced atom's began with a moment, and unless one is given lost it, or was lower without it. A hybrid's own relaxation, which wasn't run, might trap a carrier that this leaves free.", "site": "Si site, beside 4 Si", "point_group": "-43m", "keeps_the_site's_symmetry": true, "dopant's_move_ang": 0.0, "bonds_ang": ["Si 2.430", "Si 2.430", "Si 2.430", "Si 2.430"], "the_replaced_atom's_bonds_ang": ["Si 2.357", "Si 2.357", "Si 2.357", "Si 2.357"], "atoms_near_the_dopant_ang": ["As 0.000 0.000 0.000", "Si -1.403 1.403 1.403", "Si 1.403 -1.403 1.403", "Si -1.403 -1.403 -1.403", "Si 1.403 1.403 -1.403", "Si 2.730 2.730 0.016", "Si -2.730 -2.730 0.016", "Si 2.730 0.016 2.730", "Si -0.016 -2.730 2.730", "Si -2.730 0.016 -2.730", "Si -0.016 2.730 -2.730", "Si 0.016 2.730 2.730", "Si -2.730 -0.016 2.730", "Si -2.730 2.730 -0.016", "Si 0.016 -2.730 -2.730", "Si 2.730 -0.016 -2.730", "Si 2.730 -2.730 -0.016"]}, "lattice_strain": {"method": "r²SCAN in VASP 6.6.1 (our patched build): the doped cell's stress, less the undoped cell's and corrected for the plane waves' cutoff and the forces left on its atoms, over the host's stiffness. This is the strain that would free the cell, to first order, averaged over the dopant's orientations. It includes the free carriers' own effect. The bands below are at the undoped lattice, and the gap's further change is the undoped host's under this strain, in r²SCAN.", "known_error": "Against measured lattices, for 17 dopants in Si, Ge, diamond, GaAs, GaSb and two oxides, the median error in the strain over the dopants' density was 0.25 Å³, or 9%, with every sign right, which passed our check. In those oxides, Nb's in SrTiO₃ was 1% too large, and Sn's in In₂O₃ 37% too small. It has no layered host.", "mean_linear_strain_percent": 0.003, "linear_strain_over_the_dopants'_density_ang3": 0.03, "gap's_further_change_eV": 0.0}, "bands": {"method": "Each method is a self-consistent run in VASP 6.6.1 (our patched build) on the structure above, with a Gaussian smearing of 0.08 eV and no spin–orbit coupling. Our own script unfolds its orbitals by projecting them on the host's Bloch states. A doped cell's band edge is where most of the weight of the host's edge state has gone, so the dopant's own states may lie in the gap beyond it. Where the dopant splits degenerate states, an edge or valley is the mean of those that fold onto one k-point of the cell. Changes are from the same cell with no dopant, and an edge's own shift is against the mean potential at the cores of the host's atoms beyond the dopant's neighbours. A share on an atom is that of the weight within all the atoms' spheres. Carriers count as free where over half of their orbital (or 35%, if that gives a whole number of them) lies on the host's few states nearest the edge, or nearly all on its nearest dozen, and the edge itself holds some. Two filled orbitals that share one such state evenly count as one. The plane waves reach 330 eV, with the PAW files As_GW and Si_GW. The undoped host's Fermi surface for that many carriers comes from fine k-meshes of its primitive cell, in the same method, at 0 K, and gives the rigid bands' values. The unfolded band's shift and slope at 4 pairs of k-points then give the values with the dopant, and those with the same carriers in a uniform background in its place. Those points lie away from the array's Bragg planes, on HSE06's surface for the nearest of 0.5, 1, 2 or 3 carriers in the cell. An ordered array also slows an orbital just by mixing in the host's states that it folds nearby, as a random alloy wouldn't. So the slope is divided by that which the same mixture of up to 14 of the nearest would have in the rigid bands. The Fermi level and the edges keep the array's repulsion between those states, except among nearly level ones, whose mean is taken. The optical mass is ne²/ε₀ωp², with ωp unscreened, so a measured plasma edge lies lower by about √ε∞. It has no enhancement by phonons. None of these functionals has the carriers' dynamical screening, which narrows a real doped crystal's gap, and only the hybrid has part of their exchange.", "known_error": "The masses missed our check against measured plasma energies: for 10 pairs of host and dopant, HSE06's median error was 32%, and the meta-GGAs' 19 to 34%. In HSE06, Mo in In₂O₃ got no mass, and counts as a miss. P in Ge was within 1%, Sn in In₂O₃ about 10% too light, C in GaAs 45% too heavy, and Nb in SrTiO₃ 65% too light. Two labs' masses for Al in ZnO themselves differ by a factor of 1.8. The rise of the absorption edge, or of the Fermi level over the valence edge, missed our check: for 10 donors in oxides and GaN, HSE06's was always above the measured one, by a median of 0.24 eV, or 82%, and the meta-GGAs' by 0.23 to 0.29 eV. It had the right order in 39 of the 41 pairs of one lab's samples that differ by over 0.05 eV. The gap's narrowing by carriers missed our check: for Si in β-Ga₂O₃ and Zn in GaAs, HSE06 gave only about 12% of that inferred from measurements, and the meta-GGAs about 5%. In our tests on F in ZnO and Al in Si, a cutoff of 620 eV with finer grids moved the meta-GGAs' change of gap, Fermi level and mass by at most 1%. For Al in 54 atoms of Si, a finer k-mesh moved HSE06's by 3%, 1% and under 1%. The array's shape matters. For 147 dopants in two shapes of cell, scaled to one concentration, r²SCAN's change of gap differed by a median of 0.012 eV (28% of it), and for one in ten by over 0.04 eV, or more than its own size. Between two shapes of cell, for 120 donors and acceptors in r²SCAN, the dopant's effect on the Fermi level differed by a median of 0.006 eV (2% of its depth), and for one in ten by over 0.04 eV (9%). Its effect on the mass differed by under 4% of the mass for nine in ten.", "HSE06, a screened hybrid": {"k_mesh": "2×2×2, through Γ", "spin": "It was run without spin.", "outcome": "Each dopant gives 1 free electron to the host's conduction band, or 9.2×10²⁰ cm⁻³.", "undoped_gap_eV": 1.149, "gap_change_eV": -0.029, "conduction_edge": {"shift_eV": -0.086, "weight_kept_percent": 95, "on_the_dopant_percent": 4.3}, "valence_edge": {"shift_eV": -0.057, "weight_kept_percent": 99, "on_the_dopant_percent": 1.7}, "free_electrons": {"with_the_dopant": {"fermi_level_above_the_conduction_edge_eV": 0.269, "fermi_level_above_the_valence_edge_eV": 1.389, "optical_mass_in_electron_masses": 0.357, "unscreened_plasma_energy_eV": 1.88}, "undoped_in_a_uniform_background": {"gap_change_eV": -0.031, "fermi_level_above_the_conduction_edge_eV": 0.269, "optical_mass_in_electron_masses": 0.349, "unscreened_plasma_energy_eV": 1.9}, "undoped_with_rigid_bands": {"fermi_level_above_the_conduction_edge_eV": 0.267, "optical_mass_in_electron_masses": 0.352, "unscreened_plasma_energy_eV": 1.9, "states_at_the_fermi_level_per_eV_cm3": 6.2e+21}}, "band_at_the_fermi_surface": {"slope_over_the_undoped_band's": 0.99, "at_each_pair_of_k_points": [0.98, 0.98, 0.99, 0.99], "with_only_the_seven_nearest_put_down_to_the_array": 0.98, "with_the_array's_own_slowing": 0.96, "weight_kept_percent": 96, "on_the_dopant_percent": 4.7, "mostly_in_its_shell": "s", "on_the_replaced_atom_when_undoped_percent": 1.9}, "notes": ["The dopant's effect on the Fermi level's depth is uncertain, as another method's note shows."]}, "r²SCAN, a meta-GGA": {"k_mesh": "6×6×6, through Γ", "spin": "It was run without spin.", "outcome": "Each dopant gives 1 free electron to the host's conduction band, or 9.2×10²⁰ cm⁻³.", "undoped_gap_eV": 0.779, "gap_change_eV": -0.008, "conduction_edge": {"shift_eV": -0.067, "weight_kept_percent": 95, "on_the_dopant_percent": 4.0}, "valence_edge": {"shift_eV": -0.059, "weight_kept_percent": 99, "on_the_dopant_percent": 1.7}, "free_electrons": {"with_the_dopant": {"fermi_level_above_the_conduction_edge_eV": 0.259, "fermi_level_above_the_valence_edge_eV": 1.03, "optical_mass_in_electron_masses": 0.368, "unscreened_plasma_energy_eV": 1.85}, "undoped_in_a_uniform_background": {"gap_change_eV": -0.01, "fermi_level_above_the_conduction_edge_eV": 0.26, "optical_mass_in_electron_masses": 0.36, "unscreened_plasma_energy_eV": 1.88}, "undoped_with_rigid_bands": {"fermi_level_above_the_conduction_edge_eV": 0.26, "optical_mass_in_electron_masses": 0.36, "unscreened_plasma_energy_eV": 1.87, "states_at_the_fermi_level_per_eV_cm3": 6.4e+21}, "rigid_bands'_change_with_spin_orbit_coupling": {"fermi_level's_depth_eV": 0.0, "optical_mass_percent": 0}}, "band_at_the_fermi_surface": {"slope_over_the_undoped_band's": 0.98, "at_each_pair_of_k_points": [0.97, 0.98, 0.98, 0.98], "with_only_the_seven_nearest_put_down_to_the_array": 0.98, "with_the_array's_own_slowing": 0.96, "weight_kept_percent": 96, "on_the_dopant_percent": 4.7, "mostly_in_its_shell": "s", "on_the_replaced_atom_when_undoped_percent": 1.9}, "notes": ["The dopant's effect on the Fermi level's depth is uncertain, as another method's note shows."]}, "TASK, a meta-GGA made for band gaps": {"k_mesh": "6×6×6, through Γ", "spin": "It was run without spin.", "outcome": "Each dopant gives 1 free electron to the host's conduction band, or 9.2×10²⁰ cm⁻³.", "undoped_gap_eV": 1.024, "gap_change_eV": -0.02, "conduction_edge": {"shift_eV": -0.085, "weight_kept_percent": 93, "on_the_dopant_percent": 4.5}, "valence_edge": {"shift_eV": -0.065, "weight_kept_percent": 99, "on_the_dopant_percent": 1.7}, "free_electrons": {"with_the_dopant": {"fermi_level_above_the_conduction_edge_eV": 0.27, "fermi_level_above_the_valence_edge_eV": 1.275, "optical_mass_in_electron_masses": 0.36, "unscreened_plasma_energy_eV": 1.88}, "undoped_in_a_uniform_background": {"gap_change_eV": -0.021, "fermi_level_above_the_conduction_edge_eV": 0.27, "optical_mass_in_electron_masses": 0.349, "unscreened_plasma_energy_eV": 1.9}, "undoped_with_rigid_bands": {"fermi_level_above_the_conduction_edge_eV": 0.27, "optical_mass_in_electron_masses": 0.35, "unscreened_plasma_energy_eV": 1.9, "states_at_the_fermi_level_per_eV_cm3": 6.2e+21}}, "band_at_the_fermi_surface": {"slope_over_the_undoped_band's": 0.97, "at_each_pair_of_k_points": [0.96, 0.97, 0.98, 0.98], "with_only_the_seven_nearest_put_down_to_the_array": 0.97, "with_the_array's_own_slowing": 0.94, "weight_kept_percent": 94, "on_the_dopant_percent": 5.0, "mostly_in_its_shell": "s", "on_the_replaced_atom_when_undoped_percent": 1.9}, "notes": ["The dopant's effect on the Fermi level's depth is uncertain. Against the uniform background it's +0.00 eV by the sampled k-points, but -0.03 eV by the two cells' own k-meshes, of a depth of 0.27 eV."]}, "LAK, a meta-GGA made for gaps and bonding": {"k_mesh": "6×6×6, through Γ", "spin": "It was run without spin.", "outcome": "Each dopant gives 1 free electron to the host's conduction band, or 9.2×10²⁰ cm⁻³.", "undoped_gap_eV": 1.136, "gap_change_eV": -0.013, "conduction_edge": {"shift_eV": -0.073, "weight_kept_percent": 94, "on_the_dopant_percent": 4.5}, "valence_edge": {"shift_eV": -0.061, "weight_kept_percent": 99, "on_the_dopant_percent": 1.6}, "free_electrons": {"with_the_dopant": {"fermi_level_above_the_conduction_edge_eV": 0.254, "fermi_level_above_the_valence_edge_eV": 1.377, "optical_mass_in_electron_masses": 0.386, "unscreened_plasma_energy_eV": 1.81}, "undoped_in_a_uniform_background": {"gap_change_eV": -0.005, "fermi_level_above_the_conduction_edge_eV": 0.255, "optical_mass_in_electron_masses": 0.377, "unscreened_plasma_energy_eV": 1.83}, "undoped_with_rigid_bands": {"fermi_level_above_the_conduction_edge_eV": 0.255, "optical_mass_in_electron_masses": 0.377, "unscreened_plasma_energy_eV": 1.83, "states_at_the_fermi_level_per_eV_cm3": 6.6e+21}}, "band_at_the_fermi_surface": {"slope_over_the_undoped_band's": 0.98, "at_each_pair_of_k_points": [0.96, 0.97, 0.98, 0.98], "with_only_the_seven_nearest_put_down_to_the_array": 0.97, "with_the_array's_own_slowing": 0.95, "weight_kept_percent": 95, "on_the_dopant_percent": 5.2, "mostly_in_its_shell": "s", "on_the_replaced_atom_when_undoped_percent": 1.9}, "notes": ["The dopant's effect on the Fermi level's depth is uncertain, as another method's note shows."]}, "agreement": "The methods agree on the number of free carriers. At the undoped lattice the gap narrows in HSE06, TASK and LAK, and changes by no more than 0.01 eV in r²SCAN. Against the rigid bands', the optical mass changes by no more than 8% in HSE06, r²SCAN, TASK and LAK."}, "run_times": ["PBEsol relaxation of a doped cell in VASP, 6 runs (64 atoms): 172 to 316 s each on 8 vCPUs (AMD EPYC, Intel Xeon).", "r²SCAN relaxation of a doped cell in VASP (64 atoms): 410 s on 16 vCPUs (Intel Xeon).", "r²SCAN relaxation of a doped cell in VASP (64 atoms): 964 s on 32 vCPUs (AMD EPYC).", "r²SCAN relaxation of a doped cell in VASP (54 atoms): 767 s on 8 vCPUs (AMD EPYC).", "r²SCAN bands of the doped cell in VASP (54 atoms): 569 s on 16 vCPUs (AMD EPYC).", "r²SCAN stress of the doped cell in VASP (54 atoms): 1,181 s on 16 vCPUs (AMD EPYC).", "r²SCAN stress of the undoped cell in VASP (54 atoms): 602 s on 16 vCPUs (Intel Xeon).", "r²SCAN bands of the undoped cell in VASP (54 atoms): 568 s on 16 vCPUs (AMD EPYC).", "r²SCAN bands of the undoped cell with carriers in a uniform background in VASP (54 atoms): 579 s on 16 vCPUs (AMD EPYC).", "TASK bands of the doped cell in VASP (54 atoms): 633 s on 16 vCPUs (AMD EPYC).", "TASK bands of the undoped cell in VASP (54 atoms): 418 s on 32 vCPUs (AMD EPYC).", "TASK bands of the undoped cell with carriers in a uniform background in VASP (54 atoms): 460 s on 16 vCPUs (AMD EPYC).", "LAK bands of the doped cell in VASP (54 atoms): 684 s on 16 vCPUs (AMD EPYC).", "LAK bands of the undoped cell in VASP (54 atoms): 384 s on 32 vCPUs (AMD EPYC).", "LAK bands of the undoped cell with carriers in a uniform background in VASP (54 atoms): 658 s on 16 vCPUs (AMD EPYC).", "HSE06 bands of the doped cell in VASP (54 atoms): 1,187 s on 32 vCPUs (AMD EPYC).", "HSE06 bands of the undoped cell in VASP (54 atoms): 1,277 s on 32 vCPUs (AMD EPYC).", "HSE06 bands of the undoped cell with carriers in a uniform background in VASP (54 atoms): 1,174 s on 32 vCPUs (Intel Xeon)."]}